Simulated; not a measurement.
{"formula": "Cu3S2", "space_group": "Cm", "property": "optical response and colour of a metal", "method": {"name": "r²SCAN", "program": "dft", "known_error": "In our tests on 21 metals, its reflectance near 633 nm missed the measured one by 4 percentage points in the median, but by 19 to 28 in copper, TiN and AuAl₂, and in an earlier test by 38 in VN."}, "notes": ["The spectrum is that of independent particles, without local fields or spin–orbit coupling. The free electrons' damping isn't calculated, but taken as 0.1 eV. The transitions between bands are smeared by 0.1 eV, and their lifetimes, which would smooth peaks and dips, are left out.", "A reflectance is a flat surface's at normal incidence, and the colour is that of its mirror reflection in daylight. They and ε are means over polarisations. The film is free-standing and has that mean ε, and the sunlight is AM1.5G. The sphere is far smaller than the wavelength, and a value for a range is a mean over photon energy. The dip is the lowest clear local minimum from 390 to 750 nm, and its place is only rough.", "r²SCAN puts the filled d bands of Cu too high, so any transitions from them begin too low, in a true metal by some tenths of an eV.", "The lowest plasmon is taken as the first energy at which ε₁ rises through zero with an ε₂ under 2, or under 5 if that zero is sharp. The strongest peak of energy loss can lie far higher."], "structure": {"cell": {"a": 6.739, "b": 3.757, "c": 6.643, "beta": 107.45}, "sites": [["Cu", "2a", 0, 0, 0], ["Cu", "2a", 0.1247, 0, 0.6755], ["Cu", "2a", 0.5188, 0, 0.4086], ["S", "2a", 0.1709, 0, 0.3487], ["S", "2a", 0.65, 0, 0.8692]], "relaxed_in": "r²SCAN", "starting_structure": "a calculated one from the Alexandria database"}, "values": {"unscreened_plasma_energy_of_free_electrons_eV": 3.37, "least_unscreened_plasma_energy_over_polarisations_eV": 2.55, "polarisation_of_plasmon_and_onset": "in the direction in which the crystal conducts best", "lowest_plasmon_eV": 1.7, "interband_onset_eV": null, "width_of_clear_window_above_plasmon_eV": 0.03, "reflectance_percent": {"450 nm": 16, "550 nm": 17, "633 nm": 10, "650 nm": 8}, "permittivity_at_633_nm": {"ε1": 3.3, "ε2": 1.1}, "dip_in_reflectance": {"wavelength_nm": 680, "reflectance_percent": 6}, "interband_ε2": {"0.5 eV": 26, "0.75 eV": 14, "1 eV": 6.2, "1.25 eV": 2.5, "1.5 eV": 1.1, "2 eV": 1.1, "3 eV": 1.7, "5 eV": 8.0}, "colour_CIELAB": {"L*": 47, "a*": -9, "b*": -1, "C*": 9}, "sunlight_absorbed_by_an_opaque_piece_percent": 61, "daylight_through_a_10_nm_film_percent": 77, "width_of_hyperbolic_range_eV": 0.05, "absorption_of_a_small_sphere_in_water_um2_per_um3": {"400 to 700 nm": 7.2, "700 to 1350 nm": 25}, "mean_interband_ε2_from_800_to_2500_nm": 8.2}, "ground_state": {"method": "r²SCAN", "program": "dft", "energy_above_hull_meV_per_atom": 22, "magnetic_order": "none"}, "notes_on_the_results": {"notes": ["The free electrons' plasma energy is 3.37 eV (4.0 along b, 3.4 at 20° from c and 2.5 at 37° from a). The plasmon is given for light polarised in the direction in which the crystal conducts best. With the transitions between bands, the lowest plasmon lies at 1.70 eV, where that polarisation's ε₁ rises through zero and ε₂, with the free electrons' part, is 1.3.", "Up to 8 eV, the mean ε₂ of the transitions between bands has local peaks of 2.6 at 2.4 eV and 9.5 at 4.7 eV. For light polarised in the direction in which the crystal conducts best, the ε₂ of the transitions between bands is already over 1 at 0.3 eV, the lowest energy that is looked at, so no onset is given. It stays under 1 from the plasmon up to 1.73 eV, which is a clear window of 0.03 eV, less than the transitions are smeared by.", "At 633 nm, depending on the polarisation, the reflectance runs from 8 to 12%, a contrast of 4 points.", "Between 0.5 and 5 eV, a small sphere of it in water absorbs with its most prominent peak at 1.48 eV, where its cross-section for each volume is 59 μm² per μm³ and ε is −3.4 + 1.8i for the polarisation that absorbs most. The sphere's plasmon needs ε₁ near −3.5 and a small ε₂.", "From 1.55 eV to 1.60 eV the crystal is hyperbolic: ε₁ is negative for one polarisation and positive for another, and in both larger in size than ε₂. The loss matters least at 1.57 eV, where ε is −1.9 + 1.5i along b and 1.1 + 0.81i at 33° from a. Its lower end is set by the positive ε₁, and just beyond it ε is 0.82 + 0.84i at 32° from a. Its upper end is set by the negative ε₁, and just beyond it ε is −1.3 + 1.4i along b.", "The remaining notes are on the crystal's structure and ground state.", "The crystal lies 22 meV per atom above another structure of this formula, one built by analogy with a form of Cu₃Se₂, in space group P-42_1m."]}, "run_times": {"this_property": ["r²SCAN single point with independent-particle optics (5 atoms, 768 k-points, 384-point k-mesh for the optics, 60 bands, k·p interpolation between the k-points): 60 s on 4 vCPUs (AMD EPYC)."]}}